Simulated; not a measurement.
{"formula": "NaCuNpTe3", "space_group": "Cmcm", "property": "relaxed structure and formation energy", "method": {"name": "r²SCAN+rVV10", "program": "dft", "known_error": "On compounds of Pa to Cm in our tests, with or without rVV10, it missed over 50 measured formation enthalpies by 0.07 to 0.08 eV per atom and 147 volumes by 2.2% on average."}, "notes": ["A learned potential took the relaxation's first steps, and DFT finished it. No distortion of lower symmetry was looked for, except any that an order of spins or orbitals brings, so the crystal may be unstable against one.", "The values with spin–orbit coupling rest on a further run, with no atom moved and the spins started along c. All the others leave it out. With Pa to Cm we haven't tested the coupling's effect on the formation energy against measurement, and it can differ much between functionals and between programs.", "The hull is built from a list of measured and predicted phases of these elements, in the same method. Most of those were relaxed by a learned potential and then loosely by DFT, which in a few left the potential's cell as it was.", "In our tests the cohesive energies of 22 transition metals missed by 0.4 eV per atom on average, and a compound carries its elements' errors in proportion.", "In our tests the cohesive energies of Th to Cm missed by up to 1 eV per atom.", "A label such as Te1 counts that element's sites, in the structure's order.", "The formation energy is relative to bcc Na, fcc Cu, α-Np and trigonal Te.", "Our list of phases has no other structure of this formula, so none was compared.", "A partly filled 5f shell has several states in r²SCAN, and a calculation can end in one that is up to 0.1 eV per atom above the lowest, with another gap and another ranking of the magnetic orders.", "The moments on neptunium are the spins alone, without the orbital moment, which opposes the spin and is usually as large or larger. The real moments on neptunium, and their order, may be quite different, or they may vanish.", "Neptunium has no stable isotope, so this crystal is radioactive.", "Its gap is called direct or indirect in the zone of the magnetic cell, which is twice as large as the crystal's primitive cell and folds its bands.", "With moments on an open 5f shell, the gap in r²SCAN+rVV10 was typically one to two thirds of HSE06's in our tests, both without spin–orbit coupling, which may narrow them.", "r²SCAN+rVV10 can choose the wrong magnetic order, or give one to a crystal that really has none."], "caution": "Some of these results are doubtful; see the notes after them.", "values": {"formation_energy_eV_per_atom": -0.894, "energy_above_hull_meV_per_atom": 26, "cohesive_energy_eV_per_atom": 3.84, "band_gap_eV": 0.53, "gap_is_direct": false, "least_direct_gap_eV": 0.63, "density_g_per_cm3": 6.77, "volume_Å3_per_atom": 28.89, "magnetic_order": "antiferromagnetic", "kind_of_order_is_decided_in_this_method": true, "net_moment_μB_per_formula_unit": 0.0, "formation_energy_with_spin_orbit_eV_per_atom": -0.882, "band_gap_with_spin_orbit_eV": 0.5, "dimensions_of_bonding": 3, "is_polar": false, "nearest_neighbours_Å": {"Cu–Te": 2.6, "Np–Te": 3.04, "Na–Te": 3.28}, "neighbours": {"Na": "6 Te (4 at 3.28 and 2 at 3.32 Å) [NaTe₆ trigonal prism]", "Cu": "4 Te (2 at 2.60 and 2 at 2.64 Å) and 4 Np at 3.56 Å [CuTe₄ tetrahedron, angles 102 to 112°]", "Np": "6 Te (4 at 3.04 and 2 at 3.06 Å) and 4 Cu at 3.56 Å [NpTe₆ octahedron]", "Te1": "2 Cu at 2.64 Å (108° apart), 2 Np at 3.06 Å and 2 Na at 3.32 Å", "Te2": "1 Cu at 2.60 Å, 2 Np at 3.04 Å and 2 Na at 3.28 Å"}, "shortest_distances_of_other_pairs_Å": {"Na–Cu": 3.75}, "lowest_mixture_of_other_formulas": [{"formula": "NaNpTe2", "space_group": "R-3m", "share_of_atoms": 0.485, "formation_energy_eV_per_atom": -1.338, "structure_is_from": "Alexandria"}, {"formula": "NpTe3", "space_group": "Cmcm", "share_of_atoms": 0.182, "formation_energy_eV_per_atom": -0.961, "structure_is_from": "the Materials Project"}, {"formula": "Cu7Te4", "space_group": "P-3m1", "share_of_atoms": 0.167, "formation_energy_eV_per_atom": -0.071, "structure_is_from": "OQMD"}, {"formula": "Na3Cu4Te4", "space_group": "Pbam", "share_of_atoms": 0.167, "formation_energy_eV_per_atom": -0.514, "structure_is_by_analogy": true}], "energy_above_that_mixture_meV_per_atom": 26}, "structure": {"cell": {"a": 4.266, "b": 14.368, "c": 11.312}, "sites": [["Na", "4c", 0, 0.2418, 0.25], ["Cu", "4c", 0, 0.527, 0.25], ["Np", "4a", 0, 0, 0], ["Te", "4c", 0, 0.9186, 0.25], ["Te", "8f", 0, 0.3597, 0.5709]], "relaxed_in": "r²SCAN+rVV10", "before_relaxation": {"source": "a calculated one from the Alexandria database", "space_group": "Cmcm", "cell": {"a": 4.297, "b": 14.701, "c": 11.285}, "sites": [["Na", "4c", 0, 0.2385, 0.25], ["Cu", "4c", 0, 0.5245, 0.25], ["Np", "4a", 0, 0, 0], ["Te", "4c", 0, 0.9179, 0.25], ["Te", "8f", 0, 0.3631, 0.5695]]}}, "notes_on_the_results": {"notes": ["Through its 6 Te, Na shares faces with 2 Na, edges with 3 Cu and 2 Np, and corners with 2 Cu and 8 Np. Through its 4 Te, Cu shares edges with 3 Na and 4 Np, and corners with 2 Na and 2 Cu (Cu–Te–Cu 108°). Through its 6 Te, Np shares edges with 2 Na, 4 Cu and 2 Np, and corners with 8 Na and 2 Np (Np–Te–Np 135°).", "Spin–orbit coupling changes the gap by at most a third, and on average narrows the direct gaps by under a third of the least one, so the bands are taken not to be inverted by it. Its band edges weren't searched for again with spin–orbit coupling, so its gap with that may be too wide."]}, "run_times": {"relaxation_and_ground_state": ["The learned potential PET-OMat, first guess at the structure, which DFT may not use (12 atoms): 9 s on 4 vCPUs (AMD EPYC).", "r²SCAN+rVV10 single point (12 atoms, 24 k-points, spin-polarised): 2.7 min on 4 vCPUs (Intel Xeon).", "r²SCAN+rVV10 single point, 17 runs (spin-polarised): from 43 s (12 atoms, 144 k-points, light settings) to 23 min (24 atoms, 135 k-points) on 16 vCPUs (Intel Xeon), summing to 1.8 h.", "r²SCAN+rVV10 single point (24 atoms, 90 k-points, spin-polarised, light settings): 10 min on 32 vCPUs (Intel Xeon).", "r²SCAN+rVV10 relaxation, 3 runs (spin-polarised): from 4.3 min (12 atoms, 108 k-points, 6 steps) to 52 min (24 atoms, 60 k-points, 11 steps) on 16 vCPUs, summing to 65 min.", "r²SCAN+rVV10 relaxation (24 atoms, 32 k-points, spin-polarised, 8 steps): 41 min on 32 vCPUs (Intel Xeon).", "r²SCAN+rVV10 relaxation, with its SCF unconverged (24 atoms, 32 k-points, spin-polarised, 2 steps): 16 min on 16 vCPUs (Intel Xeon).", "r²SCAN+rVV10 single point, with its SCF unconverged (24 atoms, 90 k-points, spin-polarised, light settings): 26 min on 16 vCPUs (Intel Xeon).", "r²SCAN+rVV10 single point with band energies, 4 runs (24 atoms, spin-polarised): from 2.8 min (20 k-points, bands at 8 k-points) to 14 min (96 k-points, bands at 39 k-points) on 16 vCPUs, summing to 33 min.", "r²SCAN+rVV10+SOC single point with band energies (24 atoms, 20 k-points, bands at 8 k-points): 24 min on 16 vCPUs (AMD EPYC).", "Together these used 100 vCPU-hours."]}}